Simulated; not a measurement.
{"formula": "Ca6Fe2Sn7", "space_group": "C2/m", "property": "magnetic ground state among collinear orders", "method": {"name": "r²SCAN", "program": "dft", "known_error": "On metals of V to Ni other than oxides and halides in our tests, it told rightly whether a magnet has a net moment or is an antiferromagnet in 82 of 96, made strong magnets' net moments 14% too large on average, and gave moments to 13 of 22 that have no magnetic order. Its competing phases and elements may have used any of our builds. Put on one zero, their energies agreed within 0.13 meV per atom in nine of ten, but about one magnetic run in fifty ended in another state."}, "notes": ["The moments are spins alone, and a site's is that within a sphere whose radius is about 0.4 of its atom's shortest bond.", "The values with spin–orbit coupling rest on a further run, with no atom moved and the spins started along c. All the others leave it out.", "r²SCAN puts the magnetic metals Cr, Fe and Co too low in energy beside many of their compounds, so one that has been made can seem unstable, most of all where that element is among its competing phases.", "Plain r²SCAN's moments in the antiferromagnetic metals that we tested were about right where the measured ones are large, but 1 to 2 μB too high where those are about 2 μB or less. Plain r²SCAN also gives moments, small or large, to many metals that have no magnetic order."], "caution": "Some of these results are doubtful; see the notes after them.", "values": {"magnetic_order": "antiferromagnetic", "kind_of_order_is_decided_in_this_method": true, "net_moment_μB_per_formula_unit": 0.0, "site_moments_μB": {"Fe": [2.88, -2.88]}, "with_spin_orbit": {"sizes_of_spin_moments_μB": {"Fe": 2.88}}, "without_it_on_the_same_k_points": {"sizes_of_spin_moments_μB": {"Fe": 2.88}}, "list_of_orders": [{"order": "spins opposed in all of the Fe–Fe pairs at 4.02 Å, none at 5.29 Å and none at 10.18 Å", "energy_meV_per_magnetic_atom": -13.2}, {"order": "the ground state's order (spins opposed in half of the Fe–Fe pairs at 4.02 Å, all at 5.29 Å and half at 10.18 Å)", "energy_meV_per_magnetic_atom": -8.2}, {"order": "spins opposed in all of the Fe–Fe pairs at 4.02 Å, none at 5.29 Å and all at 10.18 Å", "energy_meV_per_magnetic_atom": -6.9}, {"order": "spins opposed in none of the Fe–Fe pairs at 4.02 Å, none at 5.29 Å and all at 10.18 Å", "energy_meV_per_magnetic_atom": -6.8}, {"order": "parallel spins", "energy_meV_per_magnetic_atom": 0}]}, "structure": {"cell": {"a": 14.344, "b": 4.702, "c": 12.08, "beta": 93.64}, "sites": [["Ca", "4i", 0.1967, 0, 0.7944], ["Ca", "4i", 0.3648, 0, 0.4977], ["Ca", "4i", 0.4618, 0, 0.7974], ["Fe", "4i", 0.1722, 0, 0.0946], ["Sn", "2a", 0, 0, 0], ["Sn", "4i", 0.0106, 0, 0.6199], ["Sn", "4i", 0.1824, 0, 0.3182], ["Sn", "4i", 0.3449, 0, 0.0219]], "relaxed_in": "r²SCAN", "starting_structure": "a calculated one from the Open Quantum Materials Database"}, "ground_state": {"method": "r²SCAN", "program": "dft", "energy_above_hull_meV_per_atom": 98}, "notes_on_the_results": {"notes": ["By their coarse meshes of k-points, the list's energies can be several meV off.", "Spins are opposed in half of the Fe–Fe pairs at 4.05 Å and in all at 4.70 Å. The spins form (110) layers 1.5 to 2.9 Å apart, two up and two down.", "This is the lowest state found from 11 collinear starts. The list's distances and energies, per Fe, are from rougher runs with fewer k-points, on the structure relaxed from parallel spins. With the two compared states relaxed and with the full k-points, this state lies 26 meV per Fe below parallel spins. The order that is lowest in the list ends 6.0 meV per Fe above this one. The list leaves out further states, from +4.6 up.", "In its magnetic order, a distortion shifts atoms by up to 0.09 Å, which is averaged out in the structure that is given."]}}